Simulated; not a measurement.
{"material": "amorphous Zn₆₇Ge₂₈Al₅ oxide", "nominal_atomic_percent": {"Al": 2.17, "Ge": 12.15, "O": 56.62, "Zn": 29.07}, "how_its_cells_were_made": "The learned potential PET-MAD-S 1.6 cooled 6 melts of about 98 atoms (starting temperature 3100 to 3500 K) at 67 to 76 K/ps, with its pressure corrected to DFT's, to 45% of their starting temperature, and then to 300 K in a few ps. VASP, in r²SCAN+rVV10 without spin, then relaxed each glass's atoms and volume at 0 K. Springs kept the hot anions from pairing. So fast a quench leaves more disorder than a real glass has, and the composition may really crystallise or unmix.", "cell": "Number 3 of 6. One cell's values scatter about the glass's.", "atoms_in_the_cell": {"Al": 2, "Ge": 12, "O": 55, "Zn": 28}, "structure": {"method": "A learned potential's quench, last relaxed in r²SCAN+rVV10 by our DFT code.", "cubic_cell_side_angstrom": 10.554, "positions_angstrom": {"Al": [[6.01, 9.22, 4.78], [1.57, 1.26, 9.8]], "Ge": [[0.03, 3.28, 3.34], [7.35, 5.51, 7.59], [8.72, 1.27, 5.75], [0.97, 5.33, 1.19], [3.46, 0.31, 7.79], [2.83, 6.44, 8.52], [6.85, 3.34, 9.51], [8.1, 2.06, 1.78], [2.48, 1.63, 2.54], [9.95, 4.1, 6.16], [2.08, 3.48, 7.94], [3.57, 6.37, 2.39]], "O": [[6.96, 8.4, 3.55], [9.12, 7.53, 4.95], [2.71, 5.29, 1.28], [5.26, 9.49, 0.84], [6.03, 4.38, 0.11], [6.23, 1.71, 9.41], [9.86, 8.31, 10.21], [6.91, 9.18, 6.29], [10.12, 9.42, 7.52], [10.1, 2.4, 5.84], [1.4, 7.36, 8.21], [4.47, 8.56, 5.27], [6.38, 6.24, 6.17], [3.76, 6.55, 7.01], [2.6, 10.53, 3.22], [3.88, 2.54, 2.98], [0.1, 5.43, 10.25], [6.7, 2.84, 2.41], [0.8, 2.75, 9.0], [7.84, 5.24, 3.29], [8.38, 2.87, 0.24], [6.33, 6.69, 8.7], [4.65, 9.54, 8.26], [8.09, 1.19, 7.39], [3.06, 8.05, 2.31], [8.28, 4.57, 6.17], [5.29, 0.01, 3.86], [8.22, 4.35, 8.83], [5.21, 6.39, 1.8], [0.5, 4.72, 7.33], [3.7, 7.15, 9.86], [9.3, 2.15, 3.09], [0.3, 3.8, 1.7], [1.34, 8.11, 4.82], [2.34, 10.48, 6.46], [9.48, 10.43, 5.04], [2.08, 1.52, 0.9], [1.48, 2.44, 3.78], [2.78, 4.75, 8.96], [2.38, 10.16, 9.32], [0.4, 6.55, 2.31], [4.8, 0.92, 6.66], [6.04, 4.02, 7.82], [7.27, 1.96, 5.05], [5.3, 3.66, 5.04], [2.91, 3.68, 6.4], [7.52, 9.69, 9.22], [10.54, 4.64, 4.51], [7.95, 0.34, 1.45], [10.14, 9.13, 2.38], [10.49, 0.53, 9.97], [2.95, 1.87, 8.57], [8.69, 6.78, 7.82], [3.25, 5.74, 4.01], [7.7, 6.99, 0.83]], "Zn": [[9.51, 7.39, 1.33], [7.17, 3.88, 4.4], [10.38, 6.31, 8.55], [6.91, 5.09, 1.67], [9.14, 0.18, 8.65], [3.93, 9.06, 10.03], [3.64, 10.45, 5.06], [0.1, 6.65, 4.27], [0.73, 9.03, 9.08], [8.82, 9.14, 3.76], [6.43, 10.54, 7.75], [6.57, 0.18, 0.01], [7.93, 7.8, 9.53], [8.71, 8.4, 6.66], [9.86, 3.65, 9.8], [9.66, 10.05, 0.77], [3.03, 7.28, 5.29], [0.66, 9.58, 5.97], [1.38, 8.85, 2.96], [4.22, 9.67, 2.43], [3.33, 3.75, 4.46], [5.89, 2.48, 6.57], [5.24, 6.03, 10.19], [5.59, 1.89, 3.64], [4.71, 4.91, 6.47], [5.44, 7.84, 7.18], [6.38, 8.06, 1.71], [7.45, 6.61, 4.55]]}}, "density": {"method": "The volume that VASP's r²SCAN+rVV10 gave after the learned potential's quench.", "known_error": "It was 4% from the measured density (root mean square) in 45 oxide glasses and dense films.", "g_per_cm3": 5.14}, "thermal_conductivity": {"method": "Calculated by the harmonic theory of Allen and Feldman, in r²SCAN+rVV10 without spin, by our plane-wave PAW DFT code. That relaxed the cell's atoms again at its volume, to 0.003 eV/Å, and found its force constants by perturbation theory, at 500 eV and Γ. They were interpolated to 4×4×4 wavevectors, with the long-ranged forces of the Born charges. A mode's diffusivity sums its couplings to the others by the heat flux, and we gave that sum's delta function a Gaussian's standard deviation of 1 meV, which is four spacings of the lower half of the modes. The modes have Bose–Einstein statistics, and the structure is frozen at every temperature. Anharmonicity, the long free paths of sound waves, any electrons' heat and a film's interfaces are left out.", "known_error": "It usually reads low, and it failed its check on films. For about 55 bulk oxide glasses at room temperature, it gave a median 0.8 of the measured value, and 0.65 to 1.1 for eight in ten. About a quarter of those were measured as diffusivities, which we multiplied by our own heat capacities. For 19 oxide and nitride films the median was 0.8 too, but that range was 0.5 to 1.6, and it predicted the changes between one laboratory's films no better than assuming none. In–Zn and In–Ga–Zn oxides read 0.45 to 0.75, and no oxide of Hf or Zr could be checked. Other temperatures are nearly unchecked, and the cold values can be much lower still, as Si₃N₄'s was at 100 K.", "at_300_k_w_per_m_k": 0.763, "along_x_y_and_z_at_300_k_w_per_m_k": [0.774, 0.7, 0.815], "by_temperature_w_per_m_k": {"100 K": 0.462, "150 K": 0.591, "200 K": 0.672, "250 K": 0.726, "300 K": 0.763, "400 K": 0.808, "500 K": 0.833, "600 K": 0.847}}, "dielectric_response": {"method": "Perturbation theory in r²SCAN+rVV10 by our DFT code, on a shifted 2×2×2 mesh, with the ions' part from the harmonic modes at Γ. One soft mode can dominate that part in a cell.", "known_error": "These weren't themselves checked against measurements. In 356 oxide cells both constants were a median 2% above those of a method in VASP, whose static constant erred by about 25% against measured oxides. That one was 1.6 to 1.8 times too high for five of nine films with much La or Zr, and only 0.4 to 0.6 of the four highest measured constants, those of Nb₂O₅, SrTa₂O₆, LaLuO₃ and a bismuth borate.", "electronic_dielectric_constant": 3.66, "static_dielectric_constant": 11.6, "mean_born_charges_e": {"Al": 2.8, "Ge": 3.44, "O": -1.94, "Zn": 2.13}}, "run_times": ["r²SCAN+rVV10 relaxation, perturbation theory with a field and Allen–Feldman sums in our DFT code (97 atoms): 597 s on 16 vCPUs (AMD EPYC)."]}